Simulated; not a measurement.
{"formula": "BaCu3InS4", "space_group": "Ama2", "property": "surface energy and band edges", "of": {"face": "(1 1 1)", "terminations": ["Cu, with S at 0.67 Å beneath it as cut", "Cu, with 2 S at 0.52 Å beneath it as cut"]}, "method": {"name": "r²SCAN on a slab, with HSE06 for the band edges that are marked so", "program": "dft", "known_error": "We haven't tested such a face's values against measurement."}, "notes": ["The surface stress is rough: in our test on one face of a metal, it went from 0.8 to 1.9 N/m with the mesh and the thickness.", "The slab's two sides differ, so its energy and stress are their means, and any pair of numbers is in the order of the terminations.", "The slab is bare and stoichiometric. A learned potential (PET-OMat) chose its cut and starting positions, from which r²SCAN relaxed it, with its middle held. A reconstruction may have been missed.", "The remaining notes are on the crystal's structure and ground state.", "r²SCAN puts Cu's and Ag's filled d levels too high, so such a compound's gap is typically 0.6 to 1.1 eV too narrow, and can close."], "caution": "Some of these results are doubtful; see the notes after them.", "structure": {"cell": {"a": 10.557, "b": 10.763, "c": 6.684}, "sites": [["Ba", "4a", 0, 0, 0], ["Cu", "4b", 0.25, 0.1126, 0.2976], ["Cu", "8c", 0.1234, 0.2136, 0.5879], ["In", "4b", 0.25, 0.3653, 0.0888], ["S", "4b", 0.25, 0.0754, 0.7508], ["S", "4b", 0.25, 0.4056, 0.7296], ["S", "8c", 0.0738, 0.248, 0.2547]], "relaxed_in": "r²SCAN", "starting_structure": "a calculated one from the Open Quantum Materials Database", "slab": {"atoms": 72, "thickness_A": 20.0, "surface_cell": {"a": 6.33, "b": 12.31, "gamma": 76.8}}}, "values": {"mean_surface_energy_J_per_m2": 0.52, "ionisation_energy_eV": null, "electron_affinity_eV": null, "mean_tensile_surface_stress_averaged_over_directions_N_per_m": 0.8, "outer_atoms_move_out_from_slab_middle_A": [{"Cu": -0.7}, {"Cu": -0.54}]}, "ground_state": {"method": "r²SCAN", "program": "dft", "energy_above_hull_meV_per_atom": 12, "magnetic_order": "none"}, "notes_on_the_results": {"notes": ["Once relaxed, the slab seems to have an electric field inside, which tilts its levels from one face to the other. So its levels are unreliable, and aren't given as values.", "Relaxing moves Cu atoms by up to 1.2 Å, so the values are of a face that has rearranged, and may no longer end as it was cut.", "The slab has no gap, because its faces have states of their own or charge passes between them. Moments or a larger reconstruction could open a gap and lower the energy.", "The cut breaks 7.9 Cu–S (2.28 to 2.64 Å), 5.3 Ba–S (3.22 to 3.26 Å) and 1.3 In–S (2.44 Å) bonds per nm², besides 2.6 Cu–Cu (2.60 to 2.67 Å) contacts, for the two new faces together.", "Another cut of this face, which the learned potential puts about as low or lower, wasn't calculated to the end or failed a check."]}, "run_times": {"this_property": ["The learned potential PET-OMat, first guess at the structure, which DFT may not use (18 atoms): 6 s on 4 vCPUs (AMD EPYC).", "The learned potential PET-OMat, screening and relaxations of candidate slabs, 3 runs (at most 128 atoms): from 51 s (1 face) to 5.7 min (13 faces) on 16 vCPUs (Intel Xeon), summing to 8.8 min.", "r²SCAN relaxation in a fixed cell, 7 runs (cell with vacuum): from 38 s (54 atoms, 6 k-points, 6 steps) to 5.2 min (72 atoms, 18 k-points, 8 steps) on 16 vCPUs (Intel Xeon), summing to 15 min.", "r²SCAN single point, 12 runs: from 33 s (54 atoms, 6 k-points, cell with vacuum) to 11 min (144 atoms, 27 k-points, cell with vacuum) on 16 vCPUs (Intel Xeon), summing to 45 min.", "r²SCAN single point, 7 runs: from 37 s (18 atoms, 40 k-points) to 62 s (36 atoms, 20 k-points) on 4 vCPUs (Intel Xeon), summing to 5.7 min.", "r²SCAN single point with band energies, 2 runs (6 k-points, bands at 14 k-points, cell with vacuum): 1.9 min (72 atoms) and 3.1 min (90 atoms) on 16 vCPUs (Intel Xeon).", "r²SCAN single point with band energies, 2 runs (18 atoms, bands at 1 k-point): 17 s (18 k-points) and 31 s (63 k-points) on 4 vCPUs (Intel Xeon).", "HSE06 single point with band energies (18 atoms, 63 k-points, bands at 1 k-point): 1.7 min on 16 vCPUs (AMD EPYC).", "HSE06 single point, 3 runs (cell with vacuum): from 64 s (36 atoms, 4 k-points) to 21 min (54 atoms, 8 k-points) on 16 vCPUs (Intel Xeon), summing to 23 min.", "Together these used 27 vCPU-hours.", "These runs were for 4 cuts of its faces together."]}}